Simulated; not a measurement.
{"formula": "SrSnTeO6", "space_group": "P-31c", "property": "band gap", "method": {"name": "HSE06, without phonons or spin–orbit coupling, but for the values that name the coupling", "program": "dft"}, "notes": ["HSE06's band edges were sought on its k-mesh, at points where the ground state's bands lie at or near their edges, and where its own levels pointed to a narrower gap. So a place that symmetry doesn't fix is usually taken from those bands, and is only rough.", "The change that spin–orbit coupling makes to the gap is from HSE06 made self-consistent with it.", "Coordinates of k are in the reciprocal axes of the conventional cell."], "structure": {"cell": {"a": 5.321, "c": 10.72}, "sites": [["Sr", "2b", 0, 0, 0], ["Sn", "2c", "1/3", "2/3", 0.25], ["Te", "2d", "2/3", "1/3", 0.25], ["O", "12i", 0.0188, 0.3851, 0.6473]], "relaxed_in": "r²SCAN", "starting_structure": "a calculated one from the Alexandria database"}, "values": {"band_gap_eV": 4.62, "gap_type": "indirect", "valence_top_at": "near k = (0.34, 0.32, 0.48)", "conduction_bottom_at": "Γ", "least_direct_gap_eV": 4.71, "least_direct_gap_at": "Γ", "band_gap_with_spin_orbit_eV": 4.62, "least_direct_gap_with_spin_orbit_eV": 4.71}, "ground_state": {"method": "r²SCAN", "program": "dft", "energy_above_hull_meV_per_atom": 0, "band_gap_eV": 3.51, "band_gap_with_spin_orbit_eV": 3.51, "magnetic_order": "none"}, "notes_on_the_results": {"on_the_method": {"known_error": "In our tests on crystals other than halides to which it gave 4 to 6 eV, HSE06 missed 14 measured band gaps by 0.4 eV on average, nearly always too narrow, and 28 edges of absorption by as much, either way."}}, "run_times": {"this_property": ["HSE06 single point with band energies (18 atoms, 32 k-points, bands at 1 k-point): 25 s on 16 vCPUs (AMD EPYC).", "HSE06+SOC single point with band energies (18 atoms, 32 k-points, bands at 1 k-point): 2.7 min on 32 vCPUs (AMD EPYC).", "Together these used 92 vCPU-minutes."]}}